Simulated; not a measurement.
{"formula": "YbFe2O4", "space_group": "R-3m", "property": "sound speeds, the Debye temperature, and rough estimates of the thermal conductivity", "method": {"name": "Christoffel's equation for sound, starting from the crystal as relaxed in optB88-vdW", "program": "VASP 6.6.1", "in_general": "The elastic constants, from strained cells in the ground state's own method, give the speeds and the Debye temperature. Cahill's model gives the conductivity of a glass, and Slack's formula a rough one for the crystal, with no scattering calculated and the anharmonicity guessed from Poisson's ratio. In our test on 51 measured crystals, with r²SCAN's elastic constants, Slack's was typically off by a factor of 2.6, either way. The ground state's own program gives the stresses. Our own scripts fit the elastic constants to them, and apply the published formulas.", "caveats": ["The ground state's runs didn't search the filling of the open d or f shell, so a state of lower energy, perhaps with a gap, may have been missed."]}, "structure": {"cell": {"a": 3.439, "c": 25.273}, "sites": [["Yb", "3a", 0, 0, 0], ["Fe", "6c", 0, 0, 0.2146], ["O", "6c", 0, 0, 0.1294], ["O", "6c", 0, 0, 0.2893]], "relaxed_in": "optB88-vdW", "starting_structure": "a measured one from the Crystallography Open Database"}, "values": {"longitudinal_sound_speed_of_a_polycrystal_in_km/s": null, "shear_sound_speed_of_a_polycrystal_in_km/s": null, "Debye_mean_of_the_sound_speeds_in_km/s": null, "highest_sound_speed_in_any_direction_in_km/s": null, "lowest_sound_speed_in_any_direction_in_km/s": null, "acoustic_impedance_of_a_polycrystal_in_MRayl": null, "Debye_temperature_from_the_elastic_constants_in_K": null, "least_lattice_thermal_conductivity_at_300_K_by_Cahill's_model_in_W/(m_K)": null, "lattice_thermal_conductivity_at_300_K_by_Slack's_formula_in_W/(m_K)": null}, "notes_on_the_results": {"notes": ["Sound, from the elastic constants by VASP's optB88-vdW: not settled, since a strained cell's calculation failed."]}, "run_times": {"this_calculation": ["The learned potential PET-OMat, finite-difference Hessian to precondition DFT's relaxation (14 atoms): 13 s on 4 vCPUs (AMD EPYC).", "VASP, optB88-vdW relaxation in a fixed cell for the elastic constants, unfinished (14 atoms, 1,568 k-points, spin-polarised): 6.0 h on 16 vCPUs (AMD EPYC).", "Together these used 96 vCPU-hours."]}}